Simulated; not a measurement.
{"material": "amorphous Ag₆Te₈₇Se₇", "nominal_atomic_percent": {"Ag": 6.0, "Se": 7.0, "Te": 87.0}, "how_its_cells_were_made": "The learned potential PET-MAD-S 1.6 cooled 6 melts of about 100 atoms (starting temperature 800 K) at 6.1 to 6.6 K/ps, under 1 GPa and with its pressure corrected to DFT's, to 45% of their starting temperature, and then to 300 K in a few ps. VASP, in r²SCAN+rVV10 without spin, then relaxed each glass's atoms and volume at 0 K. The melts were cooled under a load, which was chosen to bring six trial glasses near their measured densities. So fast a quench leaves more disorder than a real glass has, and the composition may really crystallise or unmix.", "cell": "Number 2 of 6. One cell's values scatter about the glass's.", "atoms_in_the_cell": {"Ag": 6, "Se": 7, "Te": 87}, "structure": {"method": "A learned potential's quench, last relaxed in r²SCAN+rVV10 by our DFT code.", "cubic_cell_side_angstrom": 15.075, "positions_angstrom": {"Ag": [[10.92, 7.05, 11.96], [12.38, 2.65, 11.34], [10.84, 11.77, 12.74], [1.51, 6.82, 14.19], [11.82, 0.06, 0.38], [10.36, 10.7, 4.52]], "Se": [[12.89, 2.53, 7.41], [12.19, 8.3, 9.87], [13.72, 13.29, 3.49], [9.95, 9.13, 0.69], [13.94, 3.97, 13.22], [2.48, 14.3, 3.81], [1.46, 1.45, 11.52]], "Te": [[8.53, 5.04, 2.68], [14.23, 10.21, 6.44], [10.66, 1.32, 13.14], [0.21, 9.0, 12.94], [7.68, 13.87, 0.35], [3.55, 1.19, 14.5], [4.43, 7.56, 6.68], [5.84, 3.17, 2.06], [5.92, 13.68, 10.85], [10.55, 11.43, 8.31], [10.28, 0.72, 7.66], [12.45, 12.17, 5.7], [7.58, 5.04, 10.86], [13.96, 0.85, 5.73], [4.35, 6.79, 13.63], [4.63, 4.95, 11.54], [11.78, 14.34, 9.66], [7.97, 2.49, 13.44], [8.77, 8.51, 5.15], [1.72, 2.4, 6.41], [7.03, 5.98, 8.31], [1.39, 14.38, 14.96], [8.47, 6.27, 0.12], [7.73, 11.37, 10.8], [14.64, 0.99, 13.0], [1.11, 5.1, 5.39], [1.63, 7.27, 1.88], [5.87, 7.44, 3.55], [3.51, 3.87, 7.96], [0.4, 1.37, 2.1], [13.1, 2.47, 1.13], [8.8, 12.46, 2.43], [10.73, 4.72, 10.18], [12.75, 6.71, 0.54], [7.22, 8.84, 9.59], [8.14, 1.54, 1.12], [0.18, 5.12, 9.5], [3.53, 10.08, 3.48], [4.92, 13.22, 13.36], [2.1, 3.18, 0.82], [5.31, 3.74, 14.41], [2.34, 9.16, 5.95], [10.48, 6.64, 3.94], [7.23, 2.02, 9.18], [3.91, 13.14, 7.08], [8.46, 12.0, 6.37], [6.58, 8.78, 1.19], [14.94, 13.94, 7.52], [5.91, 3.32, 6.61], [5.18, 1.09, 5.2], [8.17, 7.75, 12.26], [2.34, 15.05, 8.32], [9.79, 14.24, 11.55], [0.96, 4.85, 12.19], [4.49, 13.85, 2.29], [2.16, 12.78, 12.71], [12.51, 10.78, 10.55], [14.6, 9.29, 2.04], [8.06, 0.51, 4.11], [11.25, 11.07, 1.79], [9.08, 2.79, 5.44], [3.44, 7.92, 9.77], [8.65, 10.38, 13.61], [6.29, 9.84, 6.9], [3.69, 9.21, 12.34], [3.97, 9.65, 0.44], [0.86, 10.73, 15.04], [10.95, 5.05, 14.3], [14.45, 2.14, 9.56], [7.77, 14.54, 7.86], [0.79, 11.31, 9.47], [0.77, 8.06, 9.27], [10.81, 14.93, 3.15], [11.55, 2.59, 3.54], [5.59, 11.92, 3.98], [12.54, 8.76, 13.75], [4.1, 5.43, 2.83], [0.97, 12.15, 3.36], [13.39, 7.98, 4.96], [13.34, 5.53, 6.48], [3.49, 11.32, 9.18], [12.78, 12.73, 14.48], [10.59, 8.6, 7.72], [10.53, 5.31, 7.46], [4.94, 1.52, 10.47], [14.15, 13.29, 12.07], [0.06, 5.15, 2.81]]}}, "density": {"method": "The volume that VASP's r²SCAN+rVV10 gave after the learned potential's quench.", "known_error": "It was about 4% under the measured density in 32 chalcogenide glasses and films.", "g_per_cm3": 5.96}, "thermal_conductivity": {"method": "Calculated by the harmonic theory of Allen and Feldman, in r²SCAN+rVV10 without spin, by our plane-wave PAW DFT code. That relaxed the cell's atoms again at its volume, to 0.003 eV/Å, and found its force constants by perturbation theory, at 420 eV and Γ. They were interpolated to 4×4×4 wavevectors. The long-ranged forces of the Born charges are left out in this cell, where the filled and empty levels at that k-point, which may be a defect's, lie within 0.5 eV, and the levels there are smeared by 0.05 eV. A mode's diffusivity sums its couplings to the others by the heat flux, and we gave that sum's delta function a Gaussian's standard deviation of 0.25 meV, which is four spacings of the lower half of the modes. The modes have Bose–Einstein statistics, and the structure is frozen at every temperature. Anharmonicity, the long free paths of sound waves, any electrons' heat and a film's interfaces are left out.", "known_error": "It usually reads low, and it failed its check on changes. For about 35 chalcogenide glasses and films at room temperature, it gave a median of about 0.75 of the measured value, and 0.6 to 1.15 for eight in ten. Most bulk selenides read about 0.7, as did Ge₂Sb₂Te₅, the best-measured film, while one laboratory's films and two Te-rich glasses mostly read high. It followed the changes among bulk Ge–Ga–Se glasses, but among like tellurides it did worse than assuming none. Other temperatures are unchecked, and many such glasses soften or crystallise below 600 K.", "cautions": ["Some of these results are doubtful; see the notes after them."], "at_300_k_w_per_m_k": 0.157, "along_x_y_and_z_at_300_k_w_per_m_k": [0.162, 0.153, 0.155], "by_temperature_w_per_m_k": {"100 K": 0.149, "150 K": 0.154, "200 K": 0.156, "250 K": 0.157, "300 K": 0.157, "400 K": 0.158, "500 K": 0.158, "600 K": 0.158}, "notes_on_the_results": {"cautions": ["In this cell, some interpolated modes away from Γ are imaginary, and are left out."]}}, "run_times": ["r²SCAN+rVV10 relaxation, perturbation theory and Allen–Feldman sums in our DFT code (100 atoms): 4,478 s on 16 vCPUs (AMD EPYC)."]}